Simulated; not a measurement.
{"formula": "La2Ge2Bi", "space_group": "Cmmm", "property": "relaxed structure and formation energy", "method": {"name": "r²SCAN+rVV10", "program": "dft"}, "notes": ["A learned potential took the relaxation's first steps, and DFT finished it. No distortion of lower symmetry was looked for, except any that an order of spins or orbitals brings, so the crystal may be unstable against one.", "The values with spin–orbit coupling rest on a further run, with no atom moved. All the others leave it out.", "The hull is built from a list of measured and predicted phases of these elements, in the same method. Most of those were relaxed by a learned potential and then loosely by DFT, which in a few left the potential's cell as it was.", "Without spin–orbit coupling, which lowers free atoms of Tl, Pb, Bi and Po, the cohesive energy is too high.", "The states at the Fermi level are averaged over about 0.1 eV.", "The formation energy is relative to double hcp La, diamond Ge and rhombohedral Bi.", "Our list of phases has no other structure of this formula, so none was compared."], "structure": {"cell": {"a": 4.144, "b": 14.99, "c": 4.345}, "sites": [["La", "4i", 0, 0.1328, 0], ["Ge", "4j", 0, 0.2995, 0.5], ["Bi", "2c", 0.5, 0, 0.5]], "relaxed_in": "r²SCAN+rVV10", "before_relaxation": {"source": "a calculated one from the Alexandria database", "space_group": "Cmmm", "cell": {"a": 4.206, "b": 15.024, "c": 4.363}, "sites": [["La", "4i", 0, 0.1343, 0], ["Ge", "4j", 0, 0.2999, 0.5], ["Bi", "2c", 0.5, 0, 0.5]]}}, "values": {"formation_energy_eV_per_atom": -0.937, "energy_above_hull_meV_per_atom": 56, "cohesive_energy_eV_per_atom": 4.76, "band_gap_eV": 0.0, "states_at_fermi_level_per_eV_per_atom": 0.38, "unenhanced_sommerfeld_coefficient_mJ_per_K2_per_mol_of_atoms": 0.89, "density_g_per_cm3": 7.78, "volume_Å3_per_atom": 26.99, "magnetic_order": "none", "formation_energy_with_spin_orbit_eV_per_atom": -0.931, "band_gap_with_spin_orbit_eV": 0.0, "states_at_fermi_level_with_spin_orbit_per_eV_per_atom": 0.38, "dimensions_of_bonding": 3, "is_polar": false, "nearest_neighbours_Å": {"Ge–Ge": 2.55, "Ge–Bi": 3.01, "La–Ge": 3.17}, "neighbours": {"La": "6 Ge (4 at 3.17 and 2 at 3.31 Å), 4 Bi at 3.60 Å and 5 La (1 at 3.98, 2 at 4.08 and 2 at 4.14 Å)", "Ge": "2 Ge at 2.55 Å (109° apart), 1 Bi at 3.01 Å and 6 La (4 at 3.17 and 2 at 3.31 Å)", "Bi": "2 Ge at 3.01 Å (180° apart) and 8 La at 3.60 Å"}, "lowest_mixture_of_other_formulas": [{"formula": "La6Ge11", "space_group": "P2_1/c", "share_of_atoms": 0.567, "formation_energy_eV_per_atom": -0.832, "structure_is_from": "the Materials Project"}, {"formula": "LaBi", "space_group": "Fm-3m", "share_of_atoms": 0.4, "formation_energy_eV_per_atom": -1.305, "structure_is_from": "the Materials Project"}, {"formula": "Ge", "share_of_atoms": 0.033}], "energy_above_that_mixture_meV_per_atom": 56}, "notes_on_the_results": {"notes": ["No lower state came from starting with parallel spins."], "on_the_method": {"known_error": "On compounds with a large volume per atom in our tests, it missed measured formation enthalpies by 0.06 eV per atom and volumes by 1.7% on average. Its competing phases and elements may have used any of our builds. Put on one zero, their energies agreed within 0.13 meV per atom in nine of ten, but about one magnetic run in fifty ended in another state."}}, "run_times": {"relaxation_and_ground_state": ["The learned potential PET-MAD, first guess at the structure, which DFT may not use (5 atoms): 15 s on 4 vCPUs (AMD EPYC).", "r²SCAN+rVV10 single point, 5 runs (5 atoms): from 8 s (280 k-points, light settings) to 17 s (672 k-points) on 4 vCPUs (AMD EPYC), summing to 63 s.", "r²SCAN+rVV10 relaxation (5 atoms, 280 k-points, 5 steps): 5 s on 16 vCPUs (Intel Xeon).", "r²SCAN+rVV10 single point with band energies (5 atoms, 336 k-points, bands at 302 k-points): 10 s on 16 vCPUs (AMD EPYC).", "r²SCAN+rVV10 single point with density of states (5 atoms, 189 k-points, 1,512-point k-mesh for the density of states): 10 s on 16 vCPUs (AMD EPYC).", "r²SCAN+rVV10+SOC single point with density of states (5 atoms, 189 k-points, 1,512-point k-mesh for the density of states): 17 s on 16 vCPUs (AMD EPYC).", "Together these used 16 vCPU-minutes."]}}